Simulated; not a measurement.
{"formula": "Sr3MgTa2O9", "space_group": "P-3m1", "property": "elastic stiffness", "method": {"name": "r²SCAN, from the stresses under strains of about 1% with the atoms relaxed, at 0 K", "program": "dft", "known_error": "In our tests of r²SCAN on semiconductors and insulators without moments, the bulk modulus was typically 6% from the measured one (167 crystals), and the shear modulus 4%, mostly too high (57)."}, "notes": ["The constants are the independent ones, in Voigt's notation, with x along a and y in the plane of a and b.", "The first three moduli are a polycrystal's, as Hill's means of Reuss's and Voigt's bounds, and they give the sound speeds and the Debye temperature. The hydrostatic bulk modulus is a single crystal's, in the limit of zero pressure. The minimum conductivity is Cahill's estimate of what vibrations alone would carry in the same solid fully disordered, at high temperature, and isn't the crystal's.", "An elastically stable crystal can still have unstable vibrations.", "The values leave out spin–orbit coupling.", "The remaining notes are on the crystal's structure and ground state.", "In a wide-gap oxide of Ti, V, Nb, Ta, Mo or W, the gap in r²SCAN is typically 0 to 15% below the measured edge of absorption, by our tests."], "values": {"bulk_modulus_GPa": 155, "shear_modulus_GPa": 94.7, "young_modulus_GPa": 236, "poisson_ratio": 0.25, "elastically_stable": true, "elastic_constants_GPa": {"C11": 282, "C12": 91.0, "C13": 90.4, "C33": 288, "C44": 92.2, "C14": 1.9}, "density_g_per_cm3": 6.84, "hydrostatic_bulk_modulus_GPa": 155, "bulk_modulus_bounds_GPa": [155, 155], "shear_modulus_bounds_GPa": [94.6, 94.7], "universal_anisotropy_index": 0.01, "bulk_over_shear_modulus": 1.64, "young_moduli_along_x_y_z_GPa": [238, 238, 244], "linear_compressibilities_along_x_y_z_per_TPa": [2.17, 2.17, 2.11], "longitudinal_sound_speed_km_per_s": 6.42, "transverse_sound_speed_km_per_s": 3.72, "mean_sound_speed_km_per_s": 4.13, "debye_temperature_K": 525, "minimum_lattice_thermal_conductivity_W_per_m_K": 1.4}, "structure": {"cell": {"a": 5.656, "c": 6.954}, "sites": [["Sr", "1a", 0, 0, 0], ["Sr", "2d", "1/3", "2/3", 0.3373], ["Mg", "1b", 0, 0, 0.5], ["Ta", "2d", "1/3", "2/3", 0.8208], ["O", "3e", 0.5, 0, 0], ["O", "6i", 0.1692, 0.8308, 0.6721]], "relaxed_in": "r²SCAN", "starting_structure": "a calculated one from the Materials Project"}, "ground_state": {"method": "r²SCAN", "program": "dft", "energy_above_hull_meV_per_atom": 0, "magnetic_order": "none"}, "run_times": {"this_property": ["r²SCAN relaxation in a fixed cell for the elastic constants, 5 runs (15 atoms, 5×5×5 k-mesh): from 8 s (2 steps) to 58 s (8 steps) on 16 vCPUs, summing to 2.7 min."]}}